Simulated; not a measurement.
{"material": "amorphous SiO₂/largely crystalline HfO₂ with an oxide layer of 75% Ta and 25% Pm", "family": "dipole layers between amorphous silica and largely crystalline hafnia", "design": {"dopant": "Pm", "codopant": "Ta", "share": 75}, "added_cations_1e14_per_cm2": {"Pm": 1.81, "Ta": 5.44}, "method": "Learned potentials made this structure. NEP89 quenched the two films, and PET-MAD relaxed them, and then, with every mass set to 25 u, melted the middle of the stack at 5000 K, held it at 3200 K for 4.5 ps, cooled it to 1400 K in 9 ps and then to 100 K, and relaxed it. r²SCAN in our DFT code at 500 eV (PAW, Γ point, dipole correction) then relaxed it for up to 12 steps, towards 0.12 eV/Å. Atoms tagged 0 stayed where the potentials put them, and those tagged 2 moved as one body. The undoped stacks' and crystalline oxides' values were calculated beforehand in our DFT code, with the same PAW files. A threshold shift is the vacuum step of a blank, which is the same stack with a layer of HfO₂, less this stack's. The learned potential is poor for open 4f shells, so it melted La in place of Pm, and only the DFT relaxation tells the two apart. There Pm is trivalent, with its 4f electrons held in the core, so their levels are left out of the gap.", "check_against_measurements": "This method missed its check: for six elements, differences between mean shifts were 0.32 V off, where 0.25 was allowed and predicting no change gives 0.44. That supports a large change's direction, and not its size. The other quantities are unchecked. No measured shift was compared for Pm.", "limits": "There is no silicon channel, gate metal or fixed charge, and the layer was put at the interface by hand. The potentials have no explicit long-range electrostatics. PET-MAD's energies favour large dipoles more than r²SCAN's do, so it probably exaggerates differences between layers. The slab's free faces can set its gap. The melt's height is fixed by an assumed volume for each oxide, which the added thickness mostly repeats.", "note": "This is one small glass. Its step scatters from glass to glass by 0.6 to 1.2 V, depending on the layer, so only the mean of many is a prediction. A state's shares are as our DFT code divides it among the atoms, and another division would give other shares.", "caution": "Some of these results are doubtful; see the notes after them.", "zero_of_the_shifts": "The blank only adds HfO₂ to HfO₂, which should shift nothing, yet its vacuum step lies 0.26 ± 0.05 V from that of the stack with no layer, for an unknown cause. So the zero of these shifts is unsure by about that much, and those from the blank were mostly more negative than the measured ones. This layer's mean shift is negative from the blank and positive from the stack with no layer, so the calculation doesn't show which way it moves a threshold.", "threshold_shift_of_all_cells_V": {"mean": -0.23, "standard_error": 0.068, "cells": 128, "mean_from_the_stack_with_no_layer": 0.035}, "r2SCAN": {"vacuum_step_hafnia_less_silica_eV": -0.466, "slab_gap_eV": 2.739, "highest_filled_state_shares": {"Si": 0.05, "O": 0.94, "Hf": 0.0, "Ta": 0.01, "Pm": 0.0}, "lowest_empty_state_shares": {"Si": 0.49, "O": 0.51, "Hf": 0.0, "Ta": 0.0, "Pm": 0.0}, "threshold_shift_V": -1.329, "largest_force_left_eV_per_angstrom": 0.066, "dopants": {"Pm": {"effective_coordination_number": 6.28, "oxygen_bond_angstrom": 2.383, "share_of_its_oxygens_on_Si": 0.31, "share_of_its_oxygens_on_Hf": 0.46}, "Ta": {"effective_coordination_number": 4.92, "oxygen_bond_angstrom": 1.936, "share_of_its_oxygens_on_Si": 0.08, "share_of_its_oxygens_on_Hf": 0.62}}, "Si_O_Si_bridges": 45, "oxygens_on_one_Si": 5, "O_O_bonds": 0}, "structure_from_the_learned_potentials": {"cell_angstrom": [10.5, 10.5, 30.0], "elements": "Si O O Si O O Si O O O O O O O O O O O Si Si O Si O O O O Si Si O O Si O O Si Si O Si O Si Si O O O O Si Si O O O O O O O Si Si O O O Si Si Si O O Si O O O Si O O O Si O O O O Hf O O O O Hf O O O O Hf O O O O O O Hf O Hf O O Hf O O O O Hf Hf Hf Hf Hf O Hf Hf Hf Hf O Hf Hf Hf O Hf O O O O Hf O Hf O O O O O O O O O O Hf O O Hf O Hf O O Ta O O O O O O Ta O O Ta O Ta Ta O O Ta O O O O O O Pm Pm O", "tags": "00100110100011011001000010011011101100100111100001101101110010010111010111121121111211222212122221221222112121112122112211122111221212221122211211111111111111111111111111", "positions_angstrom": [[9.808, 4.388, 6.256], [6.827, 3.411, 8.049], [9.721, 6.988, 12.191], [0.954, 9.727, 6.703], [6.502, 7.398, 5.707], [5.075, 6.577, 9.965], [2.894, 4.54, 9.489], [2.878, 5.903, 8.612], [8.681, 7.878, 9.933], [0.759, 0.532, 5.717], [5.803, 4.938, 6.259], [9.678, 7.114, 7.711], [2.592, 5.371, 13.738], [4.42, 1.436, 11.794], [9.866, 4.404, 7.87], [3.077, 8.332, 9.485], [9.616, 1.361, 12.284], [4.779, 7.23, 7.544], [6.358, 0.833, 6.691], [8.516, 0.475, 11.461], [8.28, 4.0, 5.861], [10.03, 7.358, 6.148], [0.396, 3.266, 5.763], [7.738, 0.859, 7.59], [4.89, 5.865, 12.46], [0.888, 8.255, 6.022], [6.811, 3.658, 6.453], [9.65, 8.257, 11.193], [2.916, 9.794, 11.572], [4.859, 0.7, 7.407], [10.34, 4.128, 9.405], [2.63, 7.172, 11.811], [5.805, 2.758, 13.683], [3.263, 0.778, 7.841], [5.791, 3.795, 9.175], [3.106, 4.706, 11.068], [3.914, 7.117, 8.887], [10.159, 9.804, 7.725], [5.675, 1.345, 12.872], [6.037, 6.415, 6.902], [4.265, 3.652, 8.868], [0.655, 3.3, 12.912], [6.186, 4.262, 10.602], [1.463, 3.938, 9.196], [3.237, 5.754, 12.366], [0.844, 1.93, 6.568], [7.196, 6.24, 8.061], [6.655, 10.052, 5.71], [10.175, 5.834, 5.581], [1.7, 1.552, 11.3], [9.588, 5.286, 10.278], [2.39, 1.992, 7.131], [0.673, 8.631, 10.722], [3.106, 0.824, 11.06], [7.415, 8.677, 6.104], [8.853, 9.457, 11.919], [10.083, 2.837, 10.337], [3.33, 0.899, 9.443], [9.21, 0.554, 8.237], [8.287, 7.394, 8.479], [0.341, 2.332, 11.711], [6.299, 2.237, 5.846], [8.869, 8.301, 5.46], [2.279, 8.462, 10.931], [10.222, 1.77, 7.768], [7.357, 6.277, 11.479], [7.022, 0.945, 11.952], [5.866, 5.83, 11.197], [7.6, 8.695, 7.747], [8.844, 0.492, 9.834], [2.43, 9.941, 7.371], [8.879, 5.648, 11.756], [8.126, 5.6, 18.553], [2.592, 3.759, 17.278], [6.352, 5.419, 20.826], [6.28, 8.971, 24.529], [6.29, 4.021, 19.249], [4.407, 3.315, 19.234], [2.782, 8.974, 24.531], [9.311, 2.376, 17.529], [2.745, 0.026, 20.824], [1.077, 1.217, 20.377], [2.655, 2.629, 20.991], [4.527, 6.568, 22.526], [7.556, 4.577, 15.338], [6.27, 7.97, 20.554], [4.525, 2.571, 24.103], [9.779, 6.532, 24.488], [1.029, 9.293, 22.718], [2.779, 3.719, 24.54], [7.58, 1.81, 15.329], [6.276, 1.278, 24.474], [0.524, 2.988, 19.64], [2.779, 10.408, 22.997], [1.021, 1.323, 22.518], [6.281, 10.409, 23.001], [4.525, 1.318, 22.517], [7.928, 8.428, 18.768], [9.78, 10.412, 23.003], [9.78, 8.976, 24.535], [8.241, 3.311, 19.713], [4.53, 9.291, 22.712], [8.029, 1.322, 22.521], [4.531, 7.825, 24.107], [2.439, 3.871, 19.378], [7.937, 1.52, 20.528], [1.026, 2.57, 24.108], [8.382, 6.118, 16.591], [6.274, 3.719, 24.53], [1.112, 6.791, 20.225], [8.168, 6.821, 20.352], [9.982, 8.831, 18.197], [8.032, 7.825, 24.108], [4.964, 4.939, 15.938], [6.277, 5.159, 23.006], [2.778, 5.16, 23.013], [4.606, 6.794, 20.317], [6.445, 10.472, 20.899], [1.03, 7.827, 24.112], [9.777, 1.28, 24.478], [4.661, 0.07, 19.112], [9.781, 7.467, 16.723], [2.937, 7.95, 20.382], [9.779, 5.162, 23.014], [8.032, 6.571, 22.525], [2.755, 9.48, 18.916], [9.71, 0.529, 20.885], [6.145, 2.538, 20.698], [8.03, 4.045, 22.72], [8.033, 9.294, 22.715], [2.865, 5.419, 20.723], [2.779, 6.532, 24.484], [9.723, 5.484, 20.799], [2.775, 1.277, 24.468], [1.028, 4.046, 22.726], [6.282, 6.529, 24.478], [9.755, 4.122, 18.613], [3.162, 10.323, 16.816], [4.524, 4.042, 22.715], [8.027, 2.573, 24.107], [9.776, 3.722, 24.54], [4.32, 1.623, 20.422], [1.349, 7.966, 18.508], [1.025, 6.573, 22.53], [4.86, 6.712, 16.871], [0.834, 10.296, 18.892], [5.322, 0.167, 13.967], [9.936, 4.69, 16.57], [3.011, 6.775, 16.765], [4.786, 8.196, 18.477], [4.681, 8.38, 15.636], [6.282, 9.438, 19.204], [6.301, 10.247, 16.921], [5.076, 5.723, 18.597], [8.082, 1.099, 17.018], [2.544, 1.591, 18.707], [6.078, 3.427, 15.547], [2.71, 1.895, 16.774], [6.689, 7.054, 16.429], [8.793, 4.532, 12.849], [4.844, 10.19, 15.776], [4.446, 1.906, 15.917], [0.998, 5.338, 18.816], [9.274, 10.227, 16.83], [1.308, 2.016, 15.66], [6.543, 3.04, 17.407], [7.522, 0.548, 18.827], [1.673, 5.38, 15.817], [9.529, 3.118, 14.489], [9.887, 7.94, 20.169]]}, "structure_after_r2SCAN": {"cell_angstrom": [10.5, 10.5, 30.0], "elements": "Si O O Si O O Si O O O O O O O O O O O Si Si O Si O O O O Si Si O O Si O O Si Si O Si O Si Si O O O O Si Si O O O O O O O Si Si O O O Si Si Si O O Si O O O Si O O O Si O O O O Hf O O O O Hf O O O O Hf O O O O O O Hf O Hf O O Hf O O O O Hf Hf Hf Hf Hf O Hf Hf Hf Hf O Hf Hf Hf O Hf O O O O Hf O Hf O O O O O O O O O O Hf O O Hf O Hf O O Ta O O O O O O Ta O O Ta O Ta Ta O O Ta O O O O O O Pm Pm O", "tags": "00100110100011011001000010011011101100100111100001101101110010010111010111121121111211222212122221221222112121112122112211122111221212221122211211111111111111111111111111", "positions_angstrom": [[9.808, 4.388, 6.256], [6.827, 3.411, 8.049], [9.712, 7.007, 12.194], [0.954, 9.727, 6.703], [6.502, 7.398, 5.707], [5.08, 6.568, 9.965], [2.899, 4.541, 9.493], [2.878, 5.903, 8.612], [8.66, 7.876, 9.938], [0.759, 0.532, 5.717], [5.803, 4.938, 6.259], [9.678, 7.114, 7.711], [2.52, 5.43, 13.73], [4.342, 1.483, 11.622], [9.866, 4.404, 7.87], [3.075, 8.338, 9.465], [9.589, 1.386, 12.207], [4.779, 7.23, 7.544], [6.358, 0.833, 6.691], [8.539, 0.452, 11.384], [8.28, 4.0, 5.861], [10.03, 7.358, 6.148], [0.396, 3.266, 5.763], [7.738, 0.859, 7.59], [4.873, 5.852, 12.464], [0.888, 8.255, 6.022], [6.811, 3.658, 6.453], [9.646, 8.258, 11.185], [2.9, 9.772, 11.566], [4.859, 0.7, 7.407], [10.35, 4.154, 9.392], [2.626, 7.151, 11.759], [5.931, 2.687, 13.247], [3.263, 0.778, 7.841], [5.789, 3.757, 9.19], [3.106, 4.696, 11.068], [3.914, 7.117, 8.887], [10.159, 9.804, 7.725], [5.702, 1.272, 12.506], [6.037, 6.415, 6.902], [4.265, 3.652, 8.868], [0.777, 3.283, 12.694], [6.174, 4.246, 10.607], [1.468, 3.928, 9.203], [3.214, 5.746, 12.367], [0.844, 1.93, 6.568], [7.196, 6.24, 8.061], [6.655, 10.052, 5.71], [10.175, 5.834, 5.581], [1.578, 1.418, 11.092], [9.638, 5.328, 10.262], [2.39, 1.992, 7.131], [0.663, 8.611, 10.685], [3.035, 0.779, 10.992], [7.415, 8.677, 6.104], [8.866, 9.464, 11.921], [10.002, 2.835, 10.236], [3.342, 0.844, 9.411], [9.21, 0.554, 8.237], [8.287, 7.394, 8.479], [0.319, 2.311, 11.564], [6.299, 2.237, 5.846], [8.869, 8.301, 5.46], [2.268, 8.444, 10.905], [10.222, 1.77, 7.768], [7.369, 6.223, 11.491], [6.997, 0.923, 11.547], [5.863, 5.815, 11.208], [7.6, 8.695, 7.747], [8.935, 0.42, 9.804], [2.43, 9.941, 7.371], [8.921, 5.64, 11.751], [8.282, 5.321, 17.94], [2.603, 3.562, 16.604], [6.554, 5.113, 20.2], [6.498, 8.651, 23.866], [6.488, 3.717, 18.646], [4.59, 3.042, 18.571], [3.0, 8.653, 23.868], [9.458, 2.124, 16.858], [2.955, -0.274, 20.144], [1.289, 0.922, 19.722], [2.858, 2.326, 20.338], [4.744, 6.248, 21.864], [7.719, 4.267, 15.067], [6.512, 7.679, 19.952], [4.743, 2.25, 23.44], [9.996, 6.212, 23.825], [1.246, 8.972, 22.055], [2.996, 3.398, 23.877], [7.773, 1.546, 14.708], [6.494, 0.957, 23.811], [0.721, 2.7, 19.004], [2.997, 10.088, 22.334], [1.238, 1.002, 21.855], [6.498, 10.088, 22.338], [4.742, 0.997, 21.854], [8.151, 8.083, 18.119], [9.998, 10.092, 22.341], [9.998, 8.655, 23.872], [8.435, 3.017, 19.106], [4.747, 8.97, 22.049], [8.247, 1.001, 21.858], [4.748, 7.504, 23.444], [2.638, 3.583, 18.729], [8.148, 1.216, 19.882], [1.244, 2.25, 23.445], [8.546, 5.907, 16.01], [6.491, 3.399, 23.867], [1.323, 6.516, 19.615], [8.371, 6.543, 19.716], [10.172, 8.589, 17.599], [8.249, 7.504, 23.445], [5.148, 4.682, 15.44], [6.494, 4.838, 22.344], [2.995, 4.839, 22.35], [4.845, 6.506, 19.688], [6.66, 10.184, 20.253], [1.247, 7.506, 23.45], [9.994, 0.959, 23.815], [4.869, -0.225, 18.479], [10.084, 7.171, 16.103], [3.156, 7.644, 19.679], [9.996, 4.842, 22.351], [8.25, 6.25, 21.862], [2.981, 9.164, 18.231], [9.925, 0.221, 20.218], [6.342, 2.229, 20.049], [8.247, 3.724, 22.058], [8.25, 8.973, 22.052], [3.071, 5.124, 20.083], [2.997, 6.211, 23.821], [9.933, 5.168, 20.116], [2.992, 0.957, 23.806], [1.246, 3.725, 22.063], [6.5, 6.208, 23.815], [9.934, 3.852, 18.054], [3.342, 10.047, 16.223], [4.742, 3.721, 22.052], [8.244, 2.252, 23.444], [9.994, 3.401, 23.877], [4.52, 1.334, 19.766], [1.49, 7.646, 17.845], [1.242, 6.253, 21.867], [5.128, 6.454, 16.262], [1.071, 9.989, 18.242], [5.446, -0.015, 13.456], [10.139, 4.481, 16.065], [3.347, 6.821, 16.386], [5.108, 7.924, 17.869], [4.92, 8.12, 14.954], [6.519, 9.151, 18.577], [6.493, 9.985, 16.34], [5.35, 5.455, 17.984], [8.252, 0.785, 16.374], [2.715, 1.357, 18.046], [6.214, 3.133, 15.114], [2.805, 1.715, 16.138], [6.926, 6.919, 15.794], [8.94, 4.527, 12.834], [4.999, 9.903, 15.222], [4.579, 1.692, 15.35], [1.203, 5.088, 18.189], [9.464, 9.922, 16.181], [1.353, 1.575, 15.1], [6.707, 2.548, 16.898], [7.833, 0.185, 18.215], [1.584, 5.743, 15.77], [9.76, 2.937, 14.328], [10.098, 7.658, 19.572]]}, "notes_on_the_results": {"known_limit": "Where our DFT code holds a lanthanide's 4f shell in the core, it uses pslibrary's PAW files with an added f projector. That projector was set by agreement with VASP, so a repeat in VASP isn't wholly independent. "}, "run_times": ["melt and quench of 2 cells with the learned potential PET-MAD, 64 runs (170 atoms): 2,063 to 6,745 s each on 4 vCPUs (AMD EPYC, Intel Xeon).", "r²SCAN relaxation in our DFT code, 128 runs (170 atoms): 132 to 729 s each on 16 vCPUs (AMD EPYC, Intel Xeon).", "HSE06 single point in our DFT code, 4 runs (170 atoms): 686 to 1,830 s each on 16 vCPUs (AMD EPYC, Intel Xeon)."]}